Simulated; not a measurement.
{"step": "RhF4* → RhF3* + F*", "covered_by": "C*, 8 in the cell, or 7.9 a nm²", "face": "RhAl(110)", "about": "Part of a network of reactions for the thermal atomic layer deposition of RhAl on itself. The slab was cut from the crystal at rev-vdW-DF2's lattice (a = 2.990 Å), and is 6.4 Å thick, with its lowest 50% of atoms held and Al and Rh outermost. In rev-vdW-DF2 it had the lowest surface energy of 8 endings of 5 low-index faces that aren't polar, each in its smallest cell, at chemical potentials midway between those of the film's equilibria with its two neighbouring solids. In rev-vdW-DF2's tests of this slab with Cl, CO and an adatom, a finer k-mesh than the energies' moved an energy of adsorption by up to 0.04 eV (2.3%), a wider cell (where the site was the same) by 0.009 eV (0.5%), and more held layers by 0.06 eV (3.7%), where the percentages are of those energies' mean size.", "method": "Plane-wave PAW DFT in our DFT code. rev-vdW-DF2 made the structures and vibrations, from starts that learned potentials proposed, and r²SCAN+rVV10, optB88-vdW and RPBE are single points on those structures. optB88-vdW is close kin to rev-vdW-DF2, so their agreement shows little. RPBE has no dispersion, so it binds large fragments too weakly, to the slab and to each other. A star marks what is adsorbed. Energies are electronic, with no zero-point energy unless they say so. PET-MAD ran with D3 dispersion. The slab is Al32Rh32, with its lowest 32 atoms held, in a cell of 1.01 nm² by 25 Å, with a dipole correction. Its k-mesh is 2×2 shifted for structures and 3×3 for energies, which are extrapolated from a Gaussian smearing of 0.2 eV. Each energy had a search for lower electronic states. rev-vdW-DF2's also tested for a magnet, and the other methods have spin only where it found one. In a bond or a structure the slab's atoms are marked (s) and the layer's (l), and z is from the slab's highest atom under the layer alone. Atoms count as bonded within 1.22 times the sum of their covalent radii plus 0.1 Å, and hollows of different stacking aren't told apart. Wavenumbers are with the slab held still, so by the reduced mass the stretch of a bond to one of its atoms is too low, by up to about half where that atom is much the lighter. The layer is held still too, so the stretch of a heavy atom's bond to one of its light atoms can be several times too low. The layer's copies are spectators, and whatever the equation names is added to them. Every structure has that same count, which stay whole on the slab but are arranged anew, and its energy is taken against the layer alone, as its own search arranged it, which needn't be the lowest way. What is added can squeeze the spectators into the rest of a small cell, which can cost more than on a wide face at this coverage. Only a metal atom that is added, bare or in a complex, may bond to spectators, and not if one of its ligands is their like. Any other bond to one counts as another species, and so as another step. Whether such a layer would form, or last at a process's temperature, isn't tested here. Each reactant and product is at its lowest found, in a cell of its own with the whole layer.", "the_layer_alone_in_rev-vdW-DF2": {"copies_by_their_bonds": {"C to 2 Al and 2 Rh": 6, "C to 1 Al and 2 Rh": 1, "C to 2 Al and 3 Rh": 1}, "it_rebuilds_the_face": "It moves atoms of the slab by up to about 1.5 Å."}, "search": "The learned potential PET-MAD began 18 scans and 40 guesses with the bonds half made, tried tops in 64 further arrangements of the spectators, and refined the lowest. DFT tried 1 of its lowest paths, and a lower one may exist. Moves between sites, of the spectators too, are taken to be faster than the step.", "known_errors": ["Against 15 barriers of small molecules on Ru, Rh, Ir and NiAl, derived from measurements (three are those of functionals that match molecular beams, one of them RPBE), the mean absolute error was 0.41 eV (46% of the mean size) in rev-vdW-DF2, 0.50 (55%) in r²SCAN+rVV10, 0.35 (39%) in optB88-vdW and 0.16 (18%) in RPBE. On average rev-vdW-DF2 put the 7 from the gas 0.56 eV (77%) too low, the 5 splittings on the surface 0.29 eV (31%) too low and the 3 recombinations 0.28 eV (22%) too high. In rev-vdW-DF2, 29 differences between them of over 0.2 eV (0.87 on average) were 58% off, and 86% had the right sign. So rev-vdW-DF2 missed our pass mark (0.2 eV and 25%, with differences under 50% off and 85% right in sign). RPBE met it. Trends between faces are barely tested. No measured case had a halogen, a precursor or a large ligand, or was on Mo or a silicide.", "In all 26 whole reactions that were checked against tabulated enthalpies (of metal halides, carbonyls and RuO₄), all four methods put the way from the gaseous precursor to the film too far uphill, by a mean 1.6 to 1.9 eV a molecule (47% to 57% of the mean size). Their spread doesn't show this error, and how it's shared among the steps is unknown.", "That check is of clean faces. Among spectators only two values were checked, water's binding among O on Ru and CO's barrier to burning among O on Rh (with 0.44 of a layer, against the measured 0.5), and the mean absolute error was 0.18 eV (20% of the mean size) in rev-vdW-DF2, 0.33 (37%) in r²SCAN+rVV10, 0.18 (21%) in optB88-vdW and 0.27 (30%) in RPBE. These are too few for a pass.", "A lower arrangement may exist. A fragment that is no step's reactant has seldom had such a start.", "Of 161 random states and tops on covered faces, a search twice as long from another seed found one lower by over 0.1 eV for 29 (18%), by 1.12 eV at most, and only a higher one for 25. It found one for 1 of the 2 that had none.", "In 14 random cases with no spin in the narrower cells, VASP's r²SCAN+rVV10 gave the saddles' heights over their two ends within 0.008 eV of this program's on average (1.0% of their mean size), and 0.04 eV at worst."], "outcome": "In DFT a rough band between a minimum of the reactants and one of the products showed no saddle above both, so the top is the highest minimum on it.", "top_above_the_reactants_eV": {"covered": {"rev-vdW-DF2": 0.0, "r²SCAN+rVV10": 0.0, "optB88-vdW": 0.0, "RPBE": 0.0, "range": "0.00 eV, of values near zero (0.00 eV without RPBE)"}, "clean": {"r²SCAN+rVV10": 0.35, "optB88-vdW": 0.39, "RPBE": 0.22}}, "top_above_the_products_eV": {"covered": {"rev-vdW-DF2": 1.86, "r²SCAN+rVV10": 1.85, "optB88-vdW": 2.01, "RPBE": 2.25, "range": "0.40 eV, 20% of their mean size (0.16 eV without RPBE)"}}, "reaction_energy_eV": {"covered": {"rev-vdW-DF2": -1.86, "r²SCAN+rVV10": -1.86, "optB88-vdW": -2.01, "RPBE": -2.25, "range": "0.39 eV, 20% of their mean size (0.15 eV without RPBE)", "signs": "agree"}}, "rise_of_the_top_from_the_clean_face_eV": {"r²SCAN+rVV10": -3.11, "optB88-vdW": -2.75, "RPBE": -2.58, "signs": "agree"}, "rates": {"about": "By transition-state theory, at kT/h over the highest in free energy of the top and the two sides, with no tunnelling, diffusion or count of equivalent paths. Where two fragments meet, a constant is per site, and is to be multiplied by both coverages. The adsorbate's atoms vibrate harmonically on a rigid slab, with imaginary modes and those under 50 cm⁻¹ raised to that, which understates the entropy of what is loosely bound. They leave out the layer's own vibrations and the entropy of its arrangements.", "°C": [200, 300, 400], "forward": {"rev-vdW-DF2_zero_point_change_to_the_top_eV": 0.0, "rev-vdW-DF2_prefactor_over_the_top_at_300_°C_per_s": "1.2e+13", "log10_rate_constant_per_s": {"rev-vdW-DF2": [13.0, 13.1, 13.1], "r²SCAN+rVV10": [13.0, 13.1, 13.1], "optB88-vdW": [13.0, 13.1, 13.1], "RPBE": [13.0, 13.1, 13.1], "range": [0.0, 0.0, 0.0], "range_without_RPBE": [0.0, 0.0, 0.0]}}, "backward": {"rev-vdW-DF2_zero_point_change_to_the_top_eV": 0.03, "rev-vdW-DF2_prefactor_over_the_top_at_300_°C_per_s": "1.3e+12", "log10_rate_constant_per_s": {"rev-vdW-DF2": [-8.1, -4.5, -2.0], "r²SCAN+rVV10": [-8.0, -4.5, -2.0], "optB88-vdW": [-9.7, -5.8, -3.1], "RPBE": [-12.2, -7.9, -4.9], "range": [4.2, 3.4, 2.9], "range_without_RPBE": [1.7, 1.3, 1.1]}}}, "in_rev-vdW-DF2": {"apart": {"RhF4*": "Rh to 4 Al and 1 Rh; F to 1 Al (×4)", "RhF3*": "Rh to 2 Al and 1 Rh; F to 1 Al (×3); Rh to a spectator's C", "F*": "F to 1 Al"}, "along_the_path": {"before": {"eV_against_the_top_on_the_structures_mesh": 0.0, "parting_Rh1–F3_Å": 2.12, "bonded": "Rh to 4 Al and 1 Rh; F to 1 Al (×4)"}, "top": {"eV_against_the_top_on_the_structures_mesh": 0.0, "parting_Rh1–F3_Å": 2.12, "bonded": "Rh to 4 Al and 1 Rh; F to 1 Al (×4)"}, "after": {"eV_against_the_top_on_the_structures_mesh": -1.07, "parting_Rh1–F3_Å": 3.06, "bonded": "Rh to 4 Al and 1 Rh; F to 2 Al; F to 1 Al (×3)"}}, "at_the_top": {"bonds_to_the_slab_Å": {"Rh1–Al(s)": [2.87, 2.9, 2.95, 3.01], "Rh1–Rh(s)": [2.88], "F2–Al(s)": [1.79], "F3–Al(s)": [1.74], "F4–Al(s)": [1.79], "F5–Al(s)": [1.76]}, "own_bonds_Å": {"Rh1–F2": 2.1, "Rh1–F3": 2.12, "Rh1–F4": 2.06, "Rh1–F5": 2.07}, "bader_charge_e": -2.44, "bader_charges_e": {"Rh1": 0.73, "F2": -0.8, "F3": -0.8, "F4": -0.78, "F5": -0.79}, "work_function_eV": {"the_layer_alone": 4.62, "with_it": 5.08}, "wavenumbers_cm-1": "67 72 114 153 163 187 201 266 341 375 411 426 438 470 487", "to_the_nearest_spectators_Å": ["F5–C(l) 3.09", "F3–C(l) 3.11", "F4–C(l) 3.14"], "structure_Å": "Rh1 0.00 0.00 1.43; F2 2.04 0.35 1.09; F3 -2.07 -0.31 1.77; F4 0.36 -2.01 1.16; F5 -0.38 2.02 1.67; Al(s) 1.99 0.41 -0.70; Al(s) -2.67 -0.51 0.15; Al(s) 0.46 -1.99 -0.62; Al(s) -0.48 2.42 -0.04; Rh(s) -0.45 0.26 -1.40; C(l) -1.45 4.16 -0.29; C(l) -3.41 -2.36 -0.15; C(l) -0.60 -3.64 -1.34"}}, "notes": ["Past the top further bonds part, to give RhF2* + 2 F*, so the path doesn't end at the equation's products."], "doubts": ["Some of these results are doubtful; see the notes after them."], "notes_on_the_results": {"doubts": ["RhF4*, with the layer, moves an atom of the slab by about 1.76 Å, so it doesn't simply lie on the face as that was cut.", "RhF3*, with the layer, moves an atom of the slab by about 2.05 Å, so it doesn't simply lie on the face as that was cut.", "In rev-vdW-DF2 1 of 2 starts of RhF3* didn't stay as they were. The lowest of those became RhF2* + F*, 0.76 eV below the given state, which may be short-lived.", "F*, with the layer, moves an atom of the slab by about 1.97 Å, so it doesn't simply lie on the face as that was cut.", "In rev-vdW-DF2 3 of 4 starts of F* didn't stay as they were. The lowest of those moved an atom of the surface by 2.6 Å, 0.81 eV below the given state, which may be short-lived.", "The top, with the layer, moves an atom of the slab by about 1.75 Å, so it doesn't simply lie on the face as that was cut.", "The top is taken against the reactant's rearranged layer too.", "The layer itself may not last. In rev-vdW-DF2 a structure of it in which one of the slab's atoms left its site lay 0.53 eV lower, and was set aside."]}, "run_times": ["a search for a fragment's layers with the learned potential PET-MAD (80 atoms): 2,221 s on 16 vCPUs (AMD EPYC).", "anneals by molecular dynamics, and relaxations with a learned potential, and not DFT (72 atoms): 85 s on one shared H100.", "relaxations with a learned potential, and not DFT (72 atoms): 2 s on one shared H100.", "rev-vdW-DF2 relaxation of a slab in our DFT code, 5 runs (72 atoms): 49 to 233 s each on 16 vCPUs (AMD EPYC, Intel Xeon).", "rev-vdW-DF2 single point on a slab in our DFT code, with a search for lower electronic states, 6 runs (72 to 77 atoms): 28 to 384 s each on 16 vCPUs (AMD EPYC, Intel Xeon).", "a search for a fragment's poses with the learned potential PET-MAD (69 atoms): 295 s on 16 vCPUs (AMD EPYC).", "a search for a step's saddles with the learned potential PET-MAD, 2 runs (69 to 77 atoms): 704 to 819 s each on 16 vCPUs (AMD EPYC, Intel Xeon).", "a search for a fragment's poses among spectators with the learned potential PET-MAD (77 atoms): 956 s on 16 vCPUs (Intel Xeon).", "rev-vdW-DF2 search for a saddle and its ends in our DFT code, with the learned potential PET-MAD choosing the steps (77 atoms): 1,930 s on 16 vCPUs (AMD EPYC).", "r²SCAN+rVV10 single point on a slab in our DFT code, with a search for lower electronic states, 3 runs (72 to 77 atoms): 113 to 167 s each on 16 vCPUs (AMD EPYC, Intel Xeon).", "optB88-vdW single point on a slab in our DFT code, with a search for lower electronic states, 3 runs (72 to 77 atoms): 36 to 55 s each on 16 vCPUs (AMD EPYC, Intel Xeon).", "RPBE single point on a slab in our DFT code, with a search for lower electronic states, 3 runs (72 to 77 atoms): 26 to 36 s each on 16 vCPUs (AMD EPYC).", "rev-vdW-DF2 force constants of an adsorbate by finite differences in our DFT code (77 atoms): 399 s on 16 vCPUs (AMD EPYC)."]}